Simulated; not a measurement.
{"formula": "Cs3SbS4·H2O", "space_group": "P2_1/c", "property": "surface energy and band edges", "of": {"face": "(0 0 1)", "termination": "Cs, with S at 0.33 Å beneath it as cut"}, "method": {"name": "r²SCAN+rVV10 on a slab, with HSE06 for the band edges that are marked so", "program": "dft", "known_error": "In our tests on ten faces, ionisation energies were on average 0.4 eV off in HSE06 and 0.8 in r²SCAN, and up to 1.1 and 1.7 too low (MgO), and seven faces' affinities 0.3 and 0.4 eV off on average, and up to 0.9 and 1.2; the surface energy is untested."}, "notes": ["The cut breaks 10.4 Cs–S (3.56 to 3.77 Å) and 4.1 Cs–O (3.21 to 3.32 Å) bonds per nm², for the two new faces together.", "The slab is bare and stoichiometric. A learned potential (PET-OMat) chose its cut and starting positions, from which r²SCAN+rVV10 relaxed it, with its middle held. A reconstruction may have been missed.", "The values leave out spin–orbit coupling.", "The remaining notes are on the crystal's structure and ground state.", "The gap in r²SCAN+rVV10 is typically 20 to 30% too narrow, by our tests."], "values": {"surface_energy_J_per_m2": 0.23, "ionisation_energy_eV": 4.62, "electron_affinity_eV": 1.92, "ionisation_energy_hse06_eV": 5.06, "electron_affinity_hse06_eV": 1.61, "gap_at_face_eV": 2.7, "tensile_surface_stress_averaged_over_directions_N_per_m": 0.1, "outer_atoms_move_out_from_slab_middle_A": {"Cs": -0.28}}, "structure": {"cell": {"a": 9.788, "b": 9.858, "c": 15.957, "beta": 126.96}, "sites": [["Cs", "4e", 0.0763, 0.0845, 0.4259], ["Cs", "4e", 0.2161, 0.5726, 0.4586], ["Cs", "4e", 0.3987, 0.6344, 0.7952], ["Sb", "4e", 0.2503, 0.2095, 0.7767], ["O", "4e", 0.2701, 0.6533, 0.0963], ["H", "4e", 0.3128, 0.5993, 0.1596], ["H", "4e", 0.366, 0.6564, 0.0916], ["S", "4e", 0.0139, 0.6744, 0.7555], ["S", "4e", 0.2159, 0.1785, 0.1363], ["S", "4e", 0.3776, -0.0031, 0.8023], ["S", "4e", 0.4329, 0.1672, 0.4324]], "relaxed_in": "r²SCAN+rVV10", "starting_structure": "a calculated one from the Materials Project", "slab": {"atoms": 88, "thickness_A": 25.5, "surface_cell": {"a": 9.79, "b": 9.86, "gamma": 90.0}}}, "ground_state": {"method": "r²SCAN+rVV10", "program": "dft", "energy_above_hull_meV_per_atom": 0, "magnetic_order": "none"}, "run_times": {"this_property": ["The learned potential PET-OMat, first guess at the structure, which DFT may not use (44 atoms): 16 s on 4 vCPUs (Intel Xeon).", "The learned potential PET-OMat, screening and relaxations of candidate slabs, 4 runs: from 2.3 min (at most 128 atoms, 1 face) to 13 min (at most 128 atoms, 12 faces) on 16 vCPUs, summing to 24 min.", "r²SCAN+rVV10 relaxation in a fixed cell, 8 runs (4 k-points, cell with vacuum): from 39 s (44 atoms, 7 steps) to 3.7 min (132 atoms, 6 steps) on 16 vCPUs (Intel Xeon), summing to 20 min.", "r²SCAN+rVV10 single point, 15 runs: from 16 s (44 atoms, 18 k-points) to 3.2 min (132 atoms, 6 k-points, cell with vacuum) on 16 vCPUs (Intel Xeon), summing to 17 min.", "r²SCAN+rVV10 single point with band energies, 5 runs: from 16 s (44 atoms, 8 k-points, bands at 1 k-point) to 5.3 min (132 atoms, 6 k-points, bands at 12 k-points, cell with vacuum) on 16 vCPUs (Intel Xeon), summing to 18 min.", "HSE06 single point with band energies (44 atoms, 4 k-points, bands at 2 k-points): 66 s on 32 vCPUs (Intel Xeon).", "HSE06 single point, 4 runs (cell with vacuum): from 1.9 min (44 atoms, 4 k-points) to 5.5 min (88 atoms, 2 k-points) on 16 vCPUs (Intel Xeon), summing to 16 min.", "Together these used 26 vCPU-hours.", "These runs were for 4 cuts of its faces together."]}}